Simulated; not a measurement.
{"formula": "Pt3Zn2Ga", "space_group": "Cmmm", "property": "Bader charges", "method": {"name": "r²SCAN, with Bader's analysis of the density", "program": "our DFT code", "known_error": "In our tests on over 100 crystals, our DFT code's and VASP's mean charges of an element differed by 0.01 e in the median, and by about 0.3 e at most, in perchlorates, where our DFT code's match a calculation with all the electrons."}, "notes": ["A Bader charge is not an oxidation state: in a salt it's usually smaller, and in an alloy it also counts how the atoms share the space.", "Our own script averages the atoms' charges, and gives any maximum of the density on a bond between two like atoms of a non-metal or metalloid to those atoms.", "Electrons between the atoms, as in an electride, count as an atom's unless the density has a maximum there.", "The values leave out spin–orbit coupling."], "values": {"mean_charges_e": {"Pt": -0.73, "Zn": 0.66, "Ga": 0.87}, "mean_basin_volumes_Å3": {"Pt": 18.3, "Zn": 10.3, "Ga": 10.4}}, "structure": {"cell": {"a": 4.009, "b": 12.049, "c": 7.121}, "sites": [["Pt", "4k", 0, 0, 0.2471], ["Pt", "8n", 0, 0.3325, 0.2576], ["Zn", "2b", 0.5, 0, 0], ["Zn", "2c", 0.5, 0, 0.5], ["Zn", "4i", 0, 0.1684, 0], ["Ga", "4j", 0, 0.1615, 0.5]], "relaxed_in": "r²SCAN", "starting_structure": "a calculated one from the Alexandria database"}, "ground_state": {"method": "r²SCAN", "program": "our DFT code", "energy_above_hull_meV_per_atom": 30, "magnetic_order": "none"}, "run_times": {"this_property": ["Our DFT code, r²SCAN single point with Bader charges (12 atoms, 480 k-points): 48 s on 4 vCPUs (AMD EPYC)."]}}